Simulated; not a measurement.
{"formula": "Mg6VO8", "space_group": "Fm-3m", "property": "band gap and magnetic moments under pressure", "method": {"name": "r²SCAN+U (U = 1 eV on V), from cells of slightly less and more volume with the shape and atoms relaxed, at 0 K", "program": "dft", "known_error": "In our tests of r²SCAN on nine mostly stiff crystals without moments, the gap's dE/d ln V was on average 1.0 eV from the measured one and its dE/dP 7 meV per GPa, though a soft crystal's error per GPa can be many times that, and those tests say nothing of a magnet's slopes."}, "notes": ["The remaining notes are on the crystal's structure and ground state.", "r²SCAN+U can choose the wrong magnetic order, or give one to a crystal that really has none.", "A U can give moments to a compound with one d electron that really has none, as it does the metal SrVO₃, and VO₂, whose ions really pair."], "caution": "Some of these results are doubtful; see the notes after them.", "values": {"gap_slope_with_pressure_meV_per_GPa": -5.0, "gap_slope_with_log_volume_eV": 0.74, "least_direct_gap_slope_with_log_volume_eV": 0.74, "log_moment_slope_with_log_volume": 0.12, "hydrostatic_bulk_modulus_GPa": 150}, "structure": {"cell": {"a": 8.399}, "sites": [["Mg", "24d", 0, 0.25, 0.25], ["V", "4a", 0, 0, 0], ["O", "8c", 0.25, 0.25, 0.25], ["O", "24e", 0.2305, 0, 0]], "relaxed_in": "r²SCAN+U (U = 1 eV on V)", "starting_structure": "a calculated one from the Alexandria database"}, "ground_state": {"method": "r²SCAN+U", "program": "dft", "energy_above_hull_meV_per_atom": 25, "band_gap_eV": 1.11, "magnetic_order": "ferromagnetic", "kind_of_order_is_decided_in_this_method": false}, "notes_on_the_results": {"notes": ["With 2% less and more volume (steps of 0.02 in ln V), and the shape and atoms relaxed, in the same magnetic order, the pressure changes by +3.11 and −2.87 GPa, which is a bulk modulus of 150 GPa.", "The r²SCAN+U gap changes by −15 meV when squeezed and by +14 meV when stretched, so dE/d ln V is 0.74 eV and dE/dP is −5.0 meV per GPa.", "The gap stays direct, so the least direct gap has nearly the same slope.", "The integral of the spin density's size, which is 0.08 μB per atom, changes by −0.24% when squeezed and by +0.24% when stretched, so d ln m/d ln V is 0.12. The net moment doesn't change.", "A slope of under 1 eV in the volume is within the method's error, so even its sign is unsure.", "The remaining notes are on the crystal's structure and ground state.", "The magnetic order is undecided, since the lowest states are too close to rank with confidence.", "The gap depends on the order: in r²SCAN+U and on the same k-points, another state, with opposed spins and no net moment, has a gap that is 0.26 eV wider."]}, "run_times": {"this_property": ["r²SCAN+U relaxation in a fixed cell, 6 runs (15 atoms, 245 k-points, spin-polarised): from 7 s (1 step) to 86 s (3 steps) on 16 vCPUs (AMD EPYC), summing to 3.5 min.", "r²SCAN+U single point with band energies, 3 runs (15 atoms, 245 k-points, bands at 56 k-points, spin-polarised): 12 to 13 s each on 16 vCPUs (AMD EPYC), summing to 37 s.", "Together these used 66 vCPU-minutes."]}}